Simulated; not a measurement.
{"title": "Ligand's decomposition on a metal, on bare Cu(111): first Me is adsorbed alone; and in this step it breaks at its C–H bond", "sort": "ligand's decomposition on a metal", "process": "Steps of this sort occur in chemical vapour and atomic layer deposition. These molecules and this surface are one of many combinations that were calculated for comparison, and need not be a working process.", "equation": "Me* → CH₂* + H*", "notation": "A star marks what is bound to the surface.", "surface": "bare Cu(111), carrying the product of CH₄ → Me* + H", "molecules": ["CH₄, methane"], "series": [{"series": "on several surfaces: first Me is adsorbed alone; and in this step it breaks at its C–H bond", "what_changes": "the surface", "here": "bare Cu(111)"}, {"series": "on bare Cu(111): first L is adsorbed alone; and in this step it breaks at its C–H bond", "what_changes": "the ligand L", "here": "Me"}], "method": {"slab": "The slab was cut from the bulk crystal, with 4 atomic layers. The lowest 2 are held at the bulk's places. The cell has r²SCAN+rVV10's own lattice constants. For this record DFT relaxed all but the 32 held atoms of the slab's 68 (Cu₆₄CH₃), in a periodic cell of 10.07 by 10.07 Å at 120° (0.88 nm²) that is 20 Å high.", "dft": "Plane-wave PAW DFT in our DFT code, with a cutoff of 510 eV (around which the plane waves fade out), a 4×4 mesh of k-points shifted from Γ by 0.5 and 0.5 of a step, Gaussian smearing of 0.2 eV and a dipole correction. Structures were converged on r²SCAN+rVV10's own forces, to 0.03 eV/Å unless a doubt says otherwise, by our optimiser, in which a learned potential only chooses the next point. Each energy is then a single point with a search for lower electronic states, magnetic ones included. The values in rev-vdW-DF2 and RPBE are such single points on r²SCAN+rVV10's structures, and not those methods' own minima or saddles. RPBE has no dispersion term, so can put a state that dispersion binds, as it does a large adsorbed molecule, far too high.", "search": "Paths were searched with the potential PET-MAD (PET-MAD-S 1.6, learned from r²SCAN without spin), with D3(BJ) added. From 9 choices of reacting atoms it relaxed 193 poses with the bonds half made, tried to climb from 5 of them to saddles, and drove the bonds from 20 other starts, and found 20 paths, repeats included. A second learned potential made 123 further searches for saddles. 8 of the lowest paths were then tried in DFT. The record gives one that runs downhill from the gas if there is one, and otherwise the lowest, preferring those without side reactions. Each saddle has a negative curvature in DFT, and was followed down on both sides. A lower path, or another reaction altogether, may exist.", "zero_point_terms": "They are harmonic, from the vibrations of 7 atoms at and around the reacting bonds, with all the others held. Each is for r²SCAN+rVV10's own states, and needn't suit a method whose value is between others.", "warnings": "The optimiser's points go through the program's interface for dynamics, which can warn of a trajectory's energy whenever the search jumps to an unrelated structure. A real change of electronic state at a given structure shows against its single point, and is then listed as a doubt."}, "known_errors": ["This sort of step passed our check against measurements. Against 3 measured barriers to breaking a C–H bond of an alkyl or of formate, on Cu and Al, with zero-point terms added, r²SCAN+rVV10 was off by 0.17 eV on average (16% of their mean size), and too low in each. On the same structures the error was 0.20 eV (19%) in rev-vdW-DF2, 0.23 eV (22%) in RPBE. Of 2 differences over 0.3 eV between those cases, r²SCAN+rVV10 had the right sign in 2, and was off by 0.21 eV (30%) on average. One reference rests on a desorption peak with an assumed prefactor, and no other bond or metal was checked.", "In 97 random steps of this kind, searched with one potential, a second search with twice the tries found a path more than 0.1 eV lower, or one with no barrier, in 16, where barriers averaged 0.9 eV. Three slower ones hadn't ended, and neither search can find a mechanism that wasn't among its routes.", "On our structures, mostly of non-metals, VASP's single points repeated 133 of r²SCAN+rVV10's barriers to 0.008 eV on average (1% of their mean size), and 159 reaction energies to 0.012 eV (1%). A finer k-mesh moved such values by under 0.01 eV on average (under 1%), and by 0.17 eV at most.", "Energies are electronic ones, extrapolated to no smearing, with no zero-point, thermal or entropy terms and no spin–orbit coupling. They hold for this slab and coverage, and the slab's size wasn't varied for this case."], "reacting_bonds": {"site_and_mechanism": "with the ligand's H brought to a Cu atom bonded to one C and nine Cu", "bonds_to_break": ["C65–H68"], "pairs_that_the_search_drew_together": ["H68–Cu60"], "bonds_free_to_break_or_stay": ["C65–Cu60", "C65–Cu61", "C65–Cu64"]}, "outcome": "One saddle was found on the path.", "values": [{"quantity": "barrier", "definition": "The energy of the saddle less that of the surface before the step.", "eV": {"r²SCAN+rVV10": 1.36, "rev-vdW-DF2": 1.36, "RPBE": 1.46}, "agreement": "The slab's 2 methods with dispersion span 0.00 eV, or 0% of r²SCAN+rVV10's value.", "zero_point_term_to_add_eV": {"r²SCAN+rVV10": -0.18}}, {"quantity": "reverse barrier", "definition": "The energy of the saddle less that of the path's end.", "eV": {"r²SCAN+rVV10": 0.57, "rev-vdW-DF2": 0.5, "RPBE": 0.5}, "agreement": "The slab's 2 methods with dispersion span 0.07 eV, or 12% of r²SCAN+rVV10's value.", "zero_point_term_to_add_eV": {"r²SCAN+rVV10": -0.03}}, {"quantity": "reaction energy", "definition": "The energy of the path's end less that of the surface before the step. It's negative where the step releases energy. The product is the minimum in which this path ends, and may not be the lowest.", "eV": {"r²SCAN+rVV10": 0.8, "rev-vdW-DF2": 0.86, "RPBE": 0.96}, "agreement": "The slab's 2 methods with dispersion agree on the sign, and span 0.06 eV, or 7% of r²SCAN+rVV10's value. RPBE, without dispersion, has the same sign as r²SCAN+rVV10.", "zero_point_term_to_add_eV": {"r²SCAN+rVV10": -0.14}}, {"quantity": "reaction energy to the lowest product found", "definition": "The same equation's energy, to the lowest product of a separate search over sites and conformers, which a learned potential proposed and DFT relaxed. No path to that product was calculated. This case's series take this value. Its route or site, before it relaxed: with the ligand's H brought to a Cu atom bonded to one C and nine Cu. In it C65 is bonded to H67, H68, Cu57, Cu60 and Cu61; H66 is bonded to Cu52, Cu64 and Cu49.", "eV": {"r²SCAN+rVV10": 0.73, "rev-vdW-DF2": 0.82, "RPBE": 0.95}, "agreement": "The slab's 2 methods with dispersion agree on the sign, and span 0.09 eV, or 12% of r²SCAN+rVV10's value. RPBE, without dispersion, has the same sign as r²SCAN+rVV10."}], "rate_constants": {"about": "log₁₀ of rates in s⁻¹ over one saddle at one site, by harmonic transition-state theory. Each takes its method's energies, and r²SCAN+rVV10's quantum vibrations of the atoms that the zero-point terms cover, with those under 50 cm⁻¹ raised to that. The spread is that of the methods with dispersion. It isn't the whole error, since tunnelling, other paths, anharmonic motion and the other atoms' entropy are left out. None is given where a barrier is too low for the theory, or from a molecule that the method binds by under 3kT. They haven't been checked against measurements, and aren't rates of growth or etching.", "tables": [{"of": "From the surface before the step over the saddle.", "rates": [{"celsius": 100, "log10_per_second": {"r²SCAN+rVV10": -3.4, "rev-vdW-DF2": -3.3, "RPBE": -4.7}, "spread_in_decades": 0.1}, {"celsius": 200, "log10_per_second": {"r²SCAN+rVV10": 0.1, "rev-vdW-DF2": 0.1, "RPBE": -0.9}, "spread_in_decades": 0.0}, {"celsius": 300, "log10_per_second": {"r²SCAN+rVV10": 2.4, "rev-vdW-DF2": 2.4, "RPBE": 1.5}, "spread_in_decades": 0.0}, {"celsius": 400, "log10_per_second": {"r²SCAN+rVV10": 4.0, "rev-vdW-DF2": 4.0, "RPBE": 3.2}, "spread_in_decades": 0.0}]}, {"of": "Backwards from the path's end over the saddle.", "rates": [{"celsius": 100, "log10_per_second": {"r²SCAN+rVV10": 5.6, "rev-vdW-DF2": 6.6, "RPBE": 6.6}, "spread_in_decades": 1.0}, {"celsius": 200, "log10_per_second": {"r²SCAN+rVV10": 7.2, "rev-vdW-DF2": 8.0, "RPBE": 8.0}, "spread_in_decades": 0.8}, {"celsius": 300, "log10_per_second": {"r²SCAN+rVV10": 8.3, "rev-vdW-DF2": 8.9, "RPBE": 8.9}, "spread_in_decades": 0.6}, {"celsius": 400, "log10_per_second": {"r²SCAN+rVV10": 9.0, "rev-vdW-DF2": 9.5, "RPBE": 9.6}, "spread_in_decades": 0.5}]}]}, "states": {"about": "All of these are r²SCAN+rVV10's, unless a key names another method. An atom's number is its place in the cell, and a bonded neighbour is any atom within about 1.3 times the sum of the covalent radii, which at a saddle can be a mere contact. Energies count from the surface before the step, with any arriving gas far away. An imaginary wavenumber is from DFT's curvature along a direction that the optimiser's model gave, so its size is a lower limit. Stiff vibrations are the harmonic ones above 1300 cm⁻¹, of the atoms around the reacting bonds alone. A d band's centre is taken from 10 eV below the Fermi level to 5 eV above. The dipole is the whole cell's, and is positive where its positive end is on top.", "in_order": [{"state": "the surface before the step", "is": "a minimum", "energy_eV": 0.0, "lengths_Å": {"C65–H68": 1.1, "H68–Cu60": 2.99, "C65–Cu60": 2.2, "C65–Cu61": 2.2, "C65–Cu64": 2.2}, "stiff_vibrations_per_cm": [1392, 1393, 2928, 2988, 2991], "bonded_neighbours_Å": {"Cu60": "C65 2.20, 9 Cu at 2.49 to 2.55", "Cu61": "C65 2.20, 9 Cu at 2.49 to 2.55", "Cu64": "C65 2.20, 9 Cu at 2.49 to 2.55", "C65": "H67 1.10, H66 1.10, H68 1.10, Cu61 2.20, Cu64 2.20, Cu60 2.20", "H68": "C65 1.10"}, "bader_charges_e": {"Cu60": 0.13, "Cu61": 0.13, "Cu64": 0.13, "C65": -0.42, "H68": 0.03}, "work_function_eV": 4.54, "d_band_centres_from_the_fermi_level_eV": {"Cu60": -2.85, "Cu61": -2.85, "Cu64": -2.85}, "dipole_e_Å": 0.2}, {"state": "the path's start", "is": "a minimum", "energy_eV": 0.01, "lengths_Å": {"C65–H68": 1.1, "H68–Cu60": 2.13, "C65–Cu60": 2.2, "C65–Cu61": 3.43, "C65–Cu64": 2.2}, "other_bonds_since_the_reactants": "Cu59–C65 formed"}, {"state": "the saddle", "is": "a saddle", "energy_eV": 1.36, "lengths_Å": {"C65–H68": 1.82, "H68–Cu60": 1.57, "C65–Cu60": 1.99, "C65–Cu61": 3.14, "C65–Cu64": 2.09}, "imaginary_wavenumber_per_cm": 982, "stiff_vibrations_per_cm": [1359, 1532, 2952, 3051], "bonded_neighbours_Å": {"Cu60": "H68 1.57, C65 1.99, 9 Cu at 2.50 to 2.65", "Cu61": "9 Cu at 2.49 to 2.62", "Cu64": "C65 2.09, 9 Cu at 2.46 to 2.65", "C65": "H67 1.09, H66 1.10, Cu60 1.99, Cu59 2.07, Cu64 2.09", "H68": "Cu60 1.57"}, "bader_charges_e": {"Cu60": 0.18, "Cu61": 0.04, "Cu64": 0.15, "C65": -0.53, "H68": -0.13}, "work_function_eV": 4.59, "dipole_e_Å": 0.18, "other_bonds_since_the_reactants": "Cu59–C65 formed"}, {"state": "the path's end", "is": "a minimum", "energy_eV": 0.8, "lengths_Å": {"C65–H68": 2.81, "H68–Cu60": 1.79, "C65–Cu60": 2.03, "C65–Cu61": 3.33, "C65–Cu64": 1.97}, "stiff_vibrations_per_cm": [1362, 2856, 3083], "bonded_neighbours_Å": {"Cu60": "H68 1.79, C65 2.03, 9 Cu at 2.52 to 2.66", "Cu61": "H68 1.72, 9 Cu at 2.49 to 2.61", "Cu64": "C65 1.97, 9 Cu at 2.47 to 2.61", "C65": "H66 1.09, H67 1.11, Cu64 1.97, Cu59 2.01, Cu60 2.03", "H68": "Cu57 1.66, Cu61 1.72, Cu60 1.79"}, "bader_charges_e": {"Cu60": 0.25, "Cu61": 0.09, "Cu64": 0.14, "C65": -0.61, "H68": -0.3}, "work_function_eV": 4.72, "dipole_e_Å": 0.11, "other_bonds_since_the_reactants": "Cu57–H68, Cu59–C65 and Cu61–H68 formed"}]}, "structures": {"about": "Positions in Å of the reacting groups and the atoms that hold them, with the vacuum along +z. The slab is periodic in its plane, so two bonded atoms may be printed a cell apart. The minima and saddles are r²SCAN+rVV10's.", "the path's start": "Cu57 5.02 5.82 12.13; Cu59 7.54 1.46 12.20; Cu60 6.29 3.64 12.20; Cu61 7.54 5.85 12.11; Cu64 8.80 3.64 12.20; C65 7.54 2.91 13.86; H66 8.42 3.42 14.29; H67 7.54 1.90 14.29; H68 6.66 3.42 14.29", "the saddle": "Cu57 5.00 5.84 12.17; Cu59 7.57 1.49 12.25; Cu60 6.24 3.66 12.19; Cu61 7.52 5.83 12.16; Cu64 8.88 3.60 12.14; C65 7.49 3.05 13.61; H66 8.24 3.65 14.15; H67 6.93 2.51 14.38; H68 6.61 4.62 13.38", "the path's end": "Cu57 5.01 5.83 12.16; Cu59 7.52 1.44 12.17; Cu60 6.27 3.62 12.33; Cu61 7.53 5.86 12.15; Cu64 8.87 3.62 12.21; C65 7.68 2.86 13.58; H66 7.64 3.59 14.39; H67 7.76 1.88 14.10; H68 6.24 5.23 13.11"}, "run_times": ["search for the lowest product with the learned potential PET-MAD and D3(BJ), 2 runs (68 to 69 atoms): 270 to 430 s each on 16 vCPUs (AMD EPYC, Intel Xeon).", "first guesses at the step's saddles with the learned potential PET-MAD and D3(BJ), 2 runs (68 to 69 atoms): 96 to 291 s each on 16 vCPUs (Intel Xeon).", "relaxations with a learned potential, and not DFT, 2 runs (68 atoms): 21 to 25 s each on one shared H100.", "checks of the proposed structures with the learned potential PET-MAD and D3(BJ), 3 runs (68 to 69 atoms): 32 to 70 s each on 8 vCPUs (Intel Xeon).", "r²SCAN+rVV10 relaxation in our DFT code, with the learned potential PET-MAD choosing the steps, 9 runs (64 to 68 atoms): 66 to 245 s each on 16 vCPUs (AMD EPYC, Intel Xeon).", "r²SCAN+rVV10 single point in our DFT code, with a search for lower electronic states, 12 runs (64 to 68 atoms): 374 to 1,932 s each on 16 vCPUs (AMD EPYC, Intel Xeon).", "r²SCAN+rVV10 relaxation of a molecule in our DFT code, with the learned potential PET-MAD choosing the steps (5 atoms): 12 s on 8 vCPUs (AMD EPYC).", "r²SCAN+rVV10 single point of a molecule in our DFT code, with a search for lower electronic states (5 atoms): 13 s on 8 vCPUs (AMD EPYC).", "search for the step's paths with the learned potential PET-MAD and D3(BJ) (68 atoms): 731 s on 16 vCPUs (Intel Xeon).", "searches for saddles and their ends with a learned potential, and not DFT, 3 runs (68 atoms): 5 to 71 s each on one shared H100.", "turning groups about their bonds, with no energies: 2 s on 4 vCPUs (AMD EPYC).", "r²SCAN+rVV10 search for saddles and their ends in our DFT code, with the learned potential PET-MAD choosing the steps (68 atoms): 3,427 s on 16 vCPUs (AMD EPYC).", "rev-vdW-DF2 single point in our DFT code, with a search for lower electronic states, 2 runs (68 atoms): 329 to 474 s each on 16 vCPUs (AMD EPYC).", "RPBE single point in our DFT code, with a search for lower electronic states, 2 runs (68 atoms): 380 to 517 s each on 16 vCPUs (Intel Xeon).", "rev-vdW-DF2 single points on 2 structures in our DFT code, with a search for lower electronic states (68 atoms): 1,228 s on 16 vCPUs (Intel Xeon).", "RPBE single points on 2 structures in our DFT code, with a search for lower electronic states (68 atoms): 1,330 s on 16 vCPUs (Intel Xeon).", "r²SCAN+rVV10 force constants by finite differences in our DFT code, 3 runs (68 atoms): 1,094 to 2,929 s each on 16 vCPUs (AMD EPYC, Intel Xeon)."]}